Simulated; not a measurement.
{"formula": "SrBi2Ta2O9", "space_group": "Aea2", "property": "Raman spectrum", "method": {"name": "harmonic modes at Γ, from force constants, Born charges and Raman tensors by perturbation theory in r²SCAN, with Placzek's formula for a powder's areas at 532 nm and 300 K, off resonance", "program": "The DFT code, with our own scripts for the modes, their symmetries and their areas", "known_error": "In our tests on 40 insulators, half of 110 measured Raman lines were met within 1.4%, and nine in ten within 7%; none of those crystals had an imaginary mode at Γ."}, "notes": ["Strongest means of largest area. Widths aren't calculated, and a narrow line may stand taller.", "A mode whose frequency is imaginary or zero has no Raman strength.", "Only a few kinds of bond are examined in naming a mode's motion, so it may also stretch others.", "Polar modes are given at their transverse frequencies, with only the Raman area that is scattered within about 15 cm⁻¹ of those. Their longitudinal and oblique waves scatter at other frequencies, and are left out of the lines, the total and the shares.", "A negative frequency is an imaginary one.", "The vibrations are calculated without spin–orbit coupling, which can shift them with such heavy atoms.", "Stability away from Γ wasn't calculated."], "caution": "Some of these results are doubtful; see the notes after them.", "structure": {"cell": {"a": 5.554, "b": 25.159, "c": 5.585}, "sites": [["Sr", "4a", 0, 0, 0], ["Bi", "8b", 0.0064, 0.2003, 0.1081], ["Ta", "8b", 0.0004, 0.0833, 0.5016], ["O", "4a", 0, 0, 0.4866], ["O", "8b", 0.0113, 0.158, 0.477], ["O", "8b", 0.2385, 0.424, 0.7305], ["O", "8b", 0.2406, 0.0744, 0.7507], ["O", "8b", 0.2455, 0.2501, 0.8035]], "relaxed_in": "r²SCAN", "starting_structure": "a calculated one from the Alexandria database"}, "values": {"lines_allowed_by_symmetry": 81, "strongest_line_cm-1": null, "strongest_line_percent_of_area": null, "strongest_line_efficiency_1e-9_per_cm_per_sr": null, "total_efficiency_1e-9_per_cm_per_sr": null, "lines": [{"frequency_cm-1": -49, "symmetry": "B2", "area_percent_of_strongest": null, "kinetic_energy_and_motion": "O 93%"}, {"frequency_cm-1": 19, "symmetry": "A1", "area_percent_of_strongest": null, "kinetic_energy_and_motion": "Bi 75%, O 23%"}, {"frequency_cm-1": 30, "symmetry": "B1", "area_percent_of_strongest": null, "kinetic_energy_and_motion": "Bi 53%, Ta 28%"}, {"frequency_cm-1": 48, "symmetry": "B2", "area_percent_of_strongest": null, "kinetic_energy_and_motion": "Bi 43%, O 37%, Ta 18%"}, {"frequency_cm-1": 49, "symmetry": "A1", "area_percent_of_strongest": null, "kinetic_energy_and_motion": "O 88%"}, {"frequency_cm-1": 59, "symmetry": "A2", "area_percent_of_strongest": null, "kinetic_energy_and_motion": "Bi 96%"}, {"frequency_cm-1": 60, "symmetry": "A1", "area_percent_of_strongest": null, "kinetic_energy_and_motion": "Bi 46%, Ta 28%, O 15%"}, {"frequency_cm-1": 71, "symmetry": "B2", "area_percent_of_strongest": null, "kinetic_energy_and_motion": "O 67%"}, {"frequency_cm-1": 75, "symmetry": "A2", "area_percent_of_strongest": null, "kinetic_energy_and_motion": "Ta 77%, O 19%"}, {"frequency_cm-1": 77, "symmetry": "B2", "area_percent_of_strongest": null, "kinetic_energy_and_motion": "Bi 79%"}, {"frequency_cm-1": 84, "symmetry": "A2", "area_percent_of_strongest": null, "kinetic_energy_and_motion": "O 55%, Bi 22%"}, {"frequency_cm-1": 84, "symmetry": "B1", "area_percent_of_strongest": null, "kinetic_energy_and_motion": "Bi 69%, Ta 28%"}, {"frequency_cm-1": 87, "symmetry": "B2", "area_percent_of_strongest": null, "kinetic_energy_and_motion": "Ta 68%, Bi 15%"}, {"frequency_cm-1": 95, "symmetry": "A2", "area_percent_of_strongest": null, "kinetic_energy_and_motion": "Bi 96%"}, {"frequency_cm-1": 108, "symmetry": "A2", "area_percent_of_strongest": null, "kinetic_energy_and_motion": "Bi 73%, O 17%"}, {"frequency_cm-1": 121, "symmetry": "B1", "area_percent_of_strongest": null, "kinetic_energy_and_motion": "Ta 50%, Bi 37%"}, {"frequency_cm-1": 124, "symmetry": "A1", "area_percent_of_strongest": null, "kinetic_energy_and_motion": "Sr 74%, Ta 18%"}, {"frequency_cm-1": 124, "symmetry": "B1", "area_percent_of_strongest": null, "kinetic_energy_and_motion": "Sr 80%"}, {"frequency_cm-1": 127, "symmetry": "A1", "area_percent_of_strongest": null, "kinetic_energy_and_motion": "Ta 59%, O 20%, Bi 20%"}, {"frequency_cm-1": 128, "symmetry": "B2", "area_percent_of_strongest": null, "kinetic_energy_and_motion": "Sr 72%, Bi 16%"}, {"frequency_cm-1": 131, "symmetry": "B1", "area_percent_of_strongest": null, "kinetic_energy_and_motion": "Sr 98%"}, {"frequency_cm-1": 132, "symmetry": "A2", "area_percent_of_strongest": null, "kinetic_energy_and_motion": "Sr 69%, O 19%"}, {"frequency_cm-1": 139, "symmetry": "B2", "area_percent_of_strongest": null, "kinetic_energy_and_motion": "Bi 66%, O 18%"}, {"frequency_cm-1": 148, "symmetry": "A1", "area_percent_of_strongest": null, "kinetic_energy_and_motion": "O 67%, Bi 17%"}, {"frequency_cm-1": 155, "symmetry": "B1", "area_percent_of_strongest": null, "kinetic_energy_and_motion": "Bi 88%"}, {"frequency_cm-1": 157, "symmetry": "A1", "area_percent_of_strongest": null, "kinetic_energy_and_motion": "Bi 63%, O 21%, Ta 15%"}, {"frequency_cm-1": 162, "symmetry": "B2", "area_percent_of_strongest": null, "kinetic_energy_and_motion": "Sr 74%, Ta 20%"}, {"frequency_cm-1": 164, "symmetry": "B1", "area_percent_of_strongest": null, "kinetic_energy_and_motion": "O 74%, Ta 24%"}, {"frequency_cm-1": 178, "symmetry": "A1", "area_percent_of_strongest": null, "kinetic_energy_and_motion": "O 85%"}, {"frequency_cm-1": 188, "symmetry": "A1", "area_percent_of_strongest": null, "kinetic_energy_and_motion": "O 82%, Ta 16%"}, {"frequency_cm-1": 188, "symmetry": "A2", "area_percent_of_strongest": null, "kinetic_energy_and_motion": "Ta 81%, O 16%"}, {"frequency_cm-1": 195, "symmetry": "B2", "area_percent_of_strongest": null, "kinetic_energy_and_motion": "O 68%, Ta 27%"}, {"frequency_cm-1": 201, "symmetry": "A2", "area_percent_of_strongest": null, "kinetic_energy_and_motion": "O 83%"}, {"frequency_cm-1": 203, "symmetry": "B1", "area_percent_of_strongest": null, "kinetic_energy_and_motion": "O 93%"}, {"frequency_cm-1": 207, "symmetry": "B1", "area_percent_of_strongest": null, "kinetic_energy_and_motion": "O 66%, Ta 33%"}, {"frequency_cm-1": 213, "symmetry": "B2", "area_percent_of_strongest": null, "kinetic_energy_and_motion": "O 84%, Ta 15%"}, {"frequency_cm-1": 223, "symmetry": "A2", "area_percent_of_strongest": null, "kinetic_energy_and_motion": "O 97%"}, {"frequency_cm-1": 235, "symmetry": "B1", "area_percent_of_strongest": null, "kinetic_energy_and_motion": "O 96%"}, {"frequency_cm-1": 238, "symmetry": "A2", "area_percent_of_strongest": null, "kinetic_energy_and_motion": "Ta 62%, O 34%"}, {"frequency_cm-1": 245, "symmetry": "B2", "area_percent_of_strongest": null, "kinetic_energy_and_motion": "O 89%"}, {"frequency_cm-1": 248, "symmetry": "A1", "area_percent_of_strongest": null, "kinetic_energy_and_motion": "O 89%"}, {"frequency_cm-1": 268, "symmetry": "A2", "area_percent_of_strongest": null, "kinetic_energy_and_motion": "O 100%"}, {"frequency_cm-1": 274, "symmetry": "A1", "area_percent_of_strongest": null, "kinetic_energy_and_motion": "Ta 81%, O 18%"}, {"frequency_cm-1": 274, "symmetry": "B2", "area_percent_of_strongest": null, "kinetic_energy_and_motion": "O 72%, Ta 19%"}, {"frequency_cm-1": 279, "symmetry": "B1", "area_percent_of_strongest": null, "kinetic_energy_and_motion": "O 94%"}, {"frequency_cm-1": 285, "symmetry": "B1", "area_percent_of_strongest": null, "kinetic_energy_and_motion": "Ta 63%, O 37%"}, {"frequency_cm-1": 295, "symmetry": "A1", "area_percent_of_strongest": null, "kinetic_energy_and_motion": "O 96%"}, {"frequency_cm-1": 297, "symmetry": "A2", "area_percent_of_strongest": null, "kinetic_energy_and_motion": "O 91%"}, {"frequency_cm-1": 302, "symmetry": "B1", "area_percent_of_strongest": null, "kinetic_energy_and_motion": "O 99%"}, {"frequency_cm-1": 308, "symmetry": "B2", "area_percent_of_strongest": null, "kinetic_energy_and_motion": "O 60%, Ta 31%"}, {"frequency_cm-1": 329, "symmetry": "B2", "area_percent_of_strongest": null, "kinetic_energy_and_motion": "O 86%"}, {"frequency_cm-1": 346, "symmetry": "A2", "area_percent_of_strongest": null, "kinetic_energy_and_motion": "O 77%, Ta 21%"}, {"frequency_cm-1": 350, "symmetry": "A1", "area_percent_of_strongest": null, "kinetic_energy_and_motion": "O 97%"}, {"frequency_cm-1": 356, "symmetry": "A1", "area_percent_of_strongest": null, "kinetic_energy_and_motion": "O 99%"}, {"frequency_cm-1": 369, "symmetry": "B1", "area_percent_of_strongest": null, "kinetic_energy_and_motion": "O 99%"}, {"frequency_cm-1": 404, "symmetry": "B2", "area_percent_of_strongest": null, "kinetic_energy_and_motion": "O 94%"}, {"frequency_cm-1": 430, "symmetry": "A1", "area_percent_of_strongest": null, "kinetic_energy_and_motion": "O 88%"}, {"frequency_cm-1": 433, "symmetry": "B1", "area_percent_of_strongest": null, "kinetic_energy_and_motion": "O 100%"}, {"frequency_cm-1": 436, "symmetry": "A1", "area_percent_of_strongest": null, "kinetic_energy_and_motion": "O 98%"}, {"frequency_cm-1": 438, "symmetry": "B2", "area_percent_of_strongest": null, "kinetic_energy_and_motion": "O 96%"}, {"frequency_cm-1": 441, "symmetry": "A2", "area_percent_of_strongest": null, "kinetic_energy_and_motion": "O 97%"}, {"frequency_cm-1": 442, "symmetry": "A2", "area_percent_of_strongest": null, "kinetic_energy_and_motion": "O 99%"}, {"frequency_cm-1": 450, "symmetry": "A2", "area_percent_of_strongest": null, "kinetic_energy_and_motion": "O 100%"}, {"frequency_cm-1": 475, "symmetry": "B1", "area_percent_of_strongest": null, "kinetic_energy_and_motion": "O 99%; stretches Ta–O"}, {"frequency_cm-1": 483, "symmetry": "B1", "area_percent_of_strongest": null, "kinetic_energy_and_motion": "O 99%"}, {"frequency_cm-1": 516, "symmetry": "B1", "area_percent_of_strongest": null, "kinetic_energy_and_motion": "O 97%"}, {"frequency_cm-1": 527, "symmetry": "B2", "area_percent_of_strongest": null, "kinetic_energy_and_motion": "O 99%; stretches Ta–O"}, {"frequency_cm-1": 561, "symmetry": "A2", "area_percent_of_strongest": null, "kinetic_energy_and_motion": "O 96%"}, {"frequency_cm-1": 586, "symmetry": "A2", "area_percent_of_strongest": null, "kinetic_energy_and_motion": "O 99%; stretches Ta–O"}, {"frequency_cm-1": 597, "symmetry": "B2", "area_percent_of_strongest": null, "kinetic_energy_and_motion": "O 99%; stretches Ta–O"}, {"frequency_cm-1": 601, "symmetry": "B1", "area_percent_of_strongest": null, "kinetic_energy_and_motion": "O 99%; stretches Ta–O"}, {"frequency_cm-1": 611, "symmetry": "A1", "area_percent_of_strongest": null, "kinetic_energy_and_motion": "O 99%; stretches Ta–O"}, {"frequency_cm-1": 641, "symmetry": "B1", "area_percent_of_strongest": null, "kinetic_energy_and_motion": "O 95%; stretches Ta–O"}, {"frequency_cm-1": 644, "symmetry": "B2", "area_percent_of_strongest": null, "kinetic_energy_and_motion": "O 95%; stretches Ta–O"}, {"frequency_cm-1": 647, "symmetry": "A1", "area_percent_of_strongest": null, "kinetic_energy_and_motion": "O 99%; stretches Ta–O"}, {"frequency_cm-1": 655, "symmetry": "A2", "area_percent_of_strongest": null, "kinetic_energy_and_motion": "O 96%; stretches Ta–O"}, {"frequency_cm-1": 656, "symmetry": "B2", "area_percent_of_strongest": null, "kinetic_energy_and_motion": "O 99%; stretches Ta–O"}, {"frequency_cm-1": 763, "symmetry": "B2", "area_percent_of_strongest": null, "kinetic_energy_and_motion": "O 99%; stretches Ta–O"}, {"frequency_cm-1": 782, "symmetry": "A1", "area_percent_of_strongest": null, "kinetic_energy_and_motion": "O 93%; stretches Ta–O"}, {"frequency_cm-1": 934, "symmetry": "A2", "area_percent_of_strongest": null, "kinetic_energy_and_motion": "O 100%; stretches Ta–O"}, {"frequency_cm-1": 937, "symmetry": "B1", "area_percent_of_strongest": null, "kinetic_energy_and_motion": "O 100%; stretches Ta–O"}], "optical_modes_by_where_symmetry_allows_them": {"Raman": "20A2", "Raman and infrared": "19A1 + 21B1 + 21B2"}, "mean_electronic_permittivity": 5.11}, "measured": ["Measured on SrBi2Ta2O9 (Cmc21): electronic permittivity 5.3."], "ground_state": {"method": "r²SCAN", "program": "dft", "energy_above_hull_meV_per_atom": 5, "magnetic_order": "none"}, "notes_on_the_results": {"notes": ["Its lines under 50 cm⁻¹ aren't counted among the strongest, in the shares or in the efficiencies. They lie close to the laser's own line, and their areas go nearly as the inverse square of an unsure frequency. As calculated, and in percent of the strongest line above 50 cm⁻¹, those areas are 37 at 19, 67 at 30, 15 at 48 and 14 at 49 cm⁻¹.", "By the unsettled areas, the line of largest area above 50 cm⁻¹, at 188 cm⁻¹ and of symmetry A1, has an efficiency of 228 × 10⁻⁹ per cm and steradian, and 13% of the area of all the transverse lines above 50 cm⁻¹. Together, they have 1743 × 10⁻⁹ per cm and steradian.", "The line at 248 cm⁻¹ is 87% as strong as the strongest, so a small error could make them change places.", "No strongest line or area counts as a value, since the structure is unstable as calculated.", "In the vibration at 188 cm⁻¹, with the largest move of an atom taken as 0.1 Å, the first-order changes of length include −0.05 to +0.06 Å for Ta–O (1.89 to 2.10 Å long, and changing most at 2.02), −0.03 to +0.02 Å for Bi–O (2.16 to 2.56 Å long, and changing most at 2.32) and −0.07 to +0.07 Å for Sr–O (2.66 to 2.87 Å long, and changing most at 2.72).", "With a least direct gap of only 2.87 eV in r²SCAN, the Raman strengths are rough, and in our test a gap of 1.2 eV gave ZnO the wrong strongest line. They grow fast as a gap narrows, so any error in the gap shows in them, and a laser of 2.33 eV that is near the real gap, or above it, gives other strengths, by resonance.", "An imaginary frequency means that in r²SCAN the crystal would distort along that vibration. Moving the atoms along the vibration at 49i cm⁻¹ would lower the space group to Pc.", "The remaining notes are on the crystal's structure and ground state.", "The crystal lies 5 meV per atom above another structure of this formula, a measured one (COD 1525918) in space group Cmc2_1.", "Without spin–orbit coupling, a wide gap in r²SCAN of an oxide of Bi is typically within about 10% of the measured edge of absorption."]}, "run_times": {"this_property": ["r²SCAN DFPT Γ-point phonons, permittivity and Born charges with their ground state (28 atoms, 48 k-points, further k-points of its own for the field's response): 2.6 min on 16 vCPUs (AMD EPYC).", "r²SCAN DFPT Raman tensors and χ⁽²⁾ with their ground state (28 atoms, 4×4×4 k-mesh, 5×5×5 k-mesh for the density and further k-points of its own for the field's response): 12 min on 16 vCPUs (AMD EPYC).", "Together these used 4.0 vCPU-hours."]}}